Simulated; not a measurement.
{"formula": "NdRh3Si2", "space_group": "P6/mmm", "property": "Seebeck coefficient against doping and temperature", "of": {"carriers": "electrons"}, "method": {"name": "Boltzmann equation at a constant relaxation time, on r²SCAN's bands with spin–orbit coupling", "program": "VASP 6.6.1 and BoltzTraP2 26.3.1", "known_error": "In our tests on six undoped semimetals at 300 K, it had the wrong sign in four, and missed the measured coefficients by 9 to 177 μV/K. In later tests with our DFT code on ScAs and WSi₂, whose bands overlap by over 1 eV, it had the right signs, and missed their small coefficients by up to 7 μV/K. Our only test on a doped crystal whose bands overlap by over 0.1 eV in r²SCAN was Cu₃SbSe₄, which is really a semiconductor, and there it missed measured coefficients by up to 340 μV/K."}, "notes": ["The bands are VASP's, with its own PAW files, since our DFT code can't give spin–orbit coupling with the PAW files that we made to hold 4f in the core. So their gap without the coupling can differ from the ground state's.", "Each mass is that of one parabolic band with as many electrons and the same conductivity or Seebeck coefficient. Those are of the electrons alone, and count the undoped crystal's own among them.", "The values without an axis are for grains of all orientations side by side.", "While one sign of carrier conducts, the coefficient depends on how the relaxation time changes with energy, and not on its length. The second set of values has scattering in proportion to the density of states, which in doped crystals missed measurements by more, nearly always falling short, and sometimes had the wrong sign. Among undoped semimetals it had the measured sign in CoSi, NbP, NbAs, TaAs and ScAs, but on r²SCAN's bands not in Fe₂VAl.", "Doping only moves the Fermi level in the static crystal's bands, which is crude at 10²¹ per cm³. Phonon drag and polarons are left out, and whether the crystal can be so doped or so heated isn't calculated.", "The remaining notes are on the crystal's structure and ground state.", "A real form can lie above another if it is made at high pressure or temperature. DFT can also misrank two forms, as r²SCAN puts rutile above anatase, and hcp Co above bcc.", "Nd is calculated as trivalent, with its 4f electrons held in the core, so their moment and levels are left out. Its PAW file is pslibrary's, regenerated with an added f projector that was set by agreement with VASP."], "caution": "Some of these results are doubtful; see the notes after them.", "structure": {"cell": {"a": 5.569, "c": 3.64}, "sites": [["Nd", "1a", 0, 0, 0], ["Rh", "3g", 0.5, 0, 0.5], ["Si", "2c", "1/3", "2/3", 0]], "relaxed_in": "r²SCAN", "starting_structure": "a calculated one from the Materials Project"}, "values": {"seebeck_coefficient_microvolt_per_K": null}, "ground_state": {"method": "r²SCAN", "program": "our DFT code", "energy_above_hull_meV_per_atom": 42, "magnetic_order_without_4f_moments": "none"}, "notes_on_the_results": {"notes": ["The interpolation puts a band edge 76 meV beyond every calculated level, which is more than our check allows. So the figures are only a guide, and aren't counted as this crystal's values.", "The undoped crystal's own electrons and holes change the coefficient by 10 μV/K or more up to 10²¹ per cm³ at 300 K, up to 10²¹ at 600 K and up to 10²¹ at 900 K, and the second set's often at heavier doping and lower temperature too. Those values hang on the overlap, and on giving electrons and holes the same relaxation time.", "The bands have an overlap of 2.29 eV, against an overlap of 2.08 eV without spin–orbit coupling. A narrow gap or an overlap can change much with the method, and these results with it. The 4f electrons of Nd are held in the core. That leaves out their moments, which would scatter the carriers, and their levels, which may lie in the gap and trap them.", "Within 0.3 eV of their bottom, the conduction bands have minima at a point near k = (0.35, 0, 0.5) (6 valleys). Here k is in the reciprocal axes of the conventional cell. Valleys with a barrier of under 15 meV between them count as one.", "BoltzTraP2 interpolated the bands from 788 k-points that symmetry leaves distinct, and misses further points in and around the overlap by about 5 meV.", "If the real crystal has a gap, even HSE06 may leave it too narrow or closed, since the structure was relaxed without one, which can move the bonds that set it.", "The undoped values hang on the overlap, and the coefficient above all on the assumption that electrons and holes have the same relaxation time.", "The highest power factor is sought among the dopings of 10¹⁷ to 10²¹ per cm³ that give the coefficient the carriers' own sign, and leave the Fermi level within 0.5 eV of the overlap. At 300, 600 and 900 K it is still rising at one of those limits. At 300, 600 and 900 K its coefficient is under 100 μV/K in size, so the carriers' own conduction of heat would leave a poor thermoelectric.", "The remaining notes are on the crystal's structure and ground state.", "The crystal lies 42 meV per atom above another structure of this formula, one from the Materials Project in space group Imma."]}, "run_times": {"this_property": ["VASP, r²SCAN single point, 2 runs (6 atoms): 37 s (80 k-points, light settings) and 63 s (539 k-points) on 4 vCPUs.", "VASP, r²SCAN single point with band energies (6 atoms, 539 k-points, bands at 130 k-points): 3.2 min on 4 vCPUs (Intel Xeon).", "VASP, r²SCAN+SOC single point with band energies, 4 runs (6 atoms, 704 k-points): from 8.8 min (bands at 48 k-points) to 28 min (bands at 266 k-points) on 16 vCPUs, summing to 79 min.", "BoltzTraP2, band interpolation and Boltzmann transport (6 atoms, 12 bands, 788 irreducible k-points): 44 s on 4 vCPUs (AMD EPYC).", "BoltzTraP2, band interpolation and search for valleys (6 atoms, 12 bands, 788 irreducible k-points): 32 s on 4 vCPUs (AMD EPYC).", "Together these used 22 vCPU-hours."]}}